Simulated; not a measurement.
{"formula": "SrCaTeSe", "space_group": "R3m", "property": "effective masses", "method": {"name": "r²SCAN+rVV10 without spin–orbit coupling or phonons, as the bare bands' conductivity masses, averaged over each edge's carriers at 300 K", "program": "The DFT code and BoltzTraP2 26.3.1", "known_error": "In our tests against HSE06 with spin–orbit coupling, r²SCAN's mean masses were 8% off for the electrons of 12 semiconductors and 13% off for the holes of nine, which were mostly too light."}, "notes": ["A carrier's mass is the harmonic mean over directions.", "The distance to the next band is the least at one k-point, among the states within 0.1 eV of the edge.", "Spin–orbit coupling on its heavy atoms can change the masses markedly.", "Spin–orbit coupling splits a degenerate valence top, and can make the holes' density-of-states mass lighter.", "Coordinates of k are in the reciprocal axes of the conventional cell.", "The remaining notes are on the crystal's structure and ground state.", "The gap in r²SCAN+rVV10 is typically 20 to 30% too narrow, by our tests.", "With spin–orbit coupling a gap in r²SCAN+rVV10 is usually too narrow, so it needn't be nearer the real one than the gap without."], "values": {"electron_mass_mₑ": 0.38, "electron_density_of_states_mass_mₑ": 0.97, "effective_density_of_conduction_states_at_300_K_per_cm3": 2.4e+19, "conduction_bottom_at": "zone-boundary point k = (0, 0.5, 1)", "distance_to_the_next_conduction_band_eV": 2.17, "hole_mass_mₑ": 0.66, "hole_masses_by_direction_mₑ": {"in the ab plane": 0.56, "along c": 1.0}, "hole_density_of_states_mass_mₑ": 1.0, "effective_density_of_valence_states_at_300_K_per_cm3": 2.7e+19, "valence_top_at": "Γ", "distance_to_the_next_valence_band_eV": 0.0}, "structure": {"cell": {"a": 4.442, "c": 21.86}, "sites": [["Sr", "3a", 0, 0, 0], ["Ca", "3a", 0, 0, 0.4895], ["Te", "3a", 0, 0, 0.2401], ["Se", "3a", 0, 0, 0.7486]], "relaxed_in": "r²SCAN+rVV10", "starting_structure": "a calculated one from the Alexandria database"}, "ground_state": {"method": "r²SCAN+rVV10", "program": "dft", "energy_above_hull_meV_per_atom": 42, "magnetic_order": "none"}, "notes_on_the_results": {"notes": ["Two bands meet at the valence top."]}, "run_times": {"this_property": ["r²SCAN+rVV10 single point with band energies, 4 runs (4 atoms, 108 k-points): from 10 s (bands at 58 k-points) to 19 s (bands at 198 k-points) on 4 vCPUs (AMD EPYC), summing to 59 s.", "r²SCAN+rVV10 single point with band energies, 2 runs (4 atoms, 108 k-points, bands at 320 k-points): 8 to 10 s each on 16 vCPUs (AMD EPYC).", "BoltzTraP2, band interpolation and Boltzmann transport (4 atoms, 4 bands, 728 irreducible k-points): 44 s on 4 vCPUs (AMD EPYC).", "Together these used 12 vCPU-minutes."]}}